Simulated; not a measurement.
{"formula": "UOBr3", "space_group": "P4_2/mnm", "property": "effective masses", "method": {"name": "r²SCAN+rVV10 without spin–orbit coupling or phonons, as the bare bands' conductivity masses, averaged over each edge's carriers at 300 K", "program": "The DFT code and BoltzTraP2 26.3.1"}, "notes": ["A carrier's mass is the harmonic mean over directions.", "The distance to the next band is the least at one k-point, among the states within 0.1 eV of the edge.", "The moments are held in their order, which a real crystal may have lost at 300 K. Another order, even of nearly the same energy, can halve or double a heavy mass.", "Values are capped at 50 mₑ. A heavier mass is only rough, and the interpolation's noise can make it far too light.", "In reality an actinide's 5f bands are much changed by spin–orbit coupling and by correlation, which are left out, so the figures for any edge that is made of them are only a rough guide.", "The remaining notes are on the crystal's structure and ground state.", "A partly filled 5f shell has several states in r²SCAN, and a calculation can end in one that is up to 0.1 eV per atom above the lowest, with another gap and another ranking of the magnetic orders.", "The ground state's moments on uranium are the spins alone, without the orbital moments that spin–orbit coupling brings. The real moments on uranium, and their order, may be quite different, or they may vanish.", "r²SCAN puts the filled 5f levels of uranium too high and the empty ones too low, so the real gap may be much wider than r²SCAN's, as it was by 1.5 to 2 eV in our tests of three dioxides.", "With spin–orbit coupling a gap in r²SCAN+rVV10 is usually too narrow, so it needn't be nearer the real one than the gap without.", "r²SCAN+rVV10 can choose the wrong magnetic order, or give one to a crystal that really has none."], "caution": "Some of these results are doubtful; see the notes after them.", "values": {"electron_mass_mₑ": 33, "electron_masses_by_direction_mₑ": {"in the ab plane": 28, "along c": "over 50"}, "electron_density_of_states_mass_mₑ": 12, "effective_density_of_conduction_states_at_300_K_per_cm3": 1e+21, "distance_to_the_next_conduction_band_of_its_spin_eV": 0.0, "hole_mass_mₑ": "over 50", "hole_masses_by_direction_mₑ": {"in the ab plane": "over 50", "along c": "over 50"}, "hole_density_of_states_mass_mₑ": 35, "effective_density_of_valence_states_at_300_K_per_cm3": 5.1e+21, "distance_to_the_next_valence_band_of_its_spin_eV": 0.0}, "structure": {"cell": {"a": 12.056, "c": 4.09}, "sites": [["U", "4f", 0.1275, 0.1275, 0], ["O", "4g", 0.3787, 0.6213, 0], ["Br", "4g", 0.1098, 0.8902, 0], ["Br", "8i", 0.1159, 0.3463, 0]], "relaxed_in": "r²SCAN+rVV10", "starting_structure": "a guess, made by putting other elements into another crystal's structure, and relaxing or resizing it with learned potentials"}, "ground_state": {"method": "r²SCAN+rVV10", "program": "dft", "energy_above_hull_meV_per_atom": 6, "magnetic_order": "antiferromagnetic"}, "notes_on_the_results": {"notes": ["Electrons: 27.7 mₑ in the ab plane and 57 along c, with a harmonic mean of 33.5. Their density-of-states mass, with all bands and valleys, is 11.9 mₑ. At the edge's own wavevector, the next band of its spin lies 0.07 eV higher. Among the states within 0.1 eV of the edge, that vertical distance falls to zero.", "Holes: 4600 mₑ in the ab plane and 2000 along c, with a harmonic mean of 3200. Their density-of-states mass, with all bands and valleys, is 34.7 mₑ. At the edge's own wavevector, the next band of its spin lies 0.01 eV lower. Among the states within 0.1 eV of the edge, that vertical distance falls to zero.", "The gap of these bands, 1.32 eV, is well under HSE06's, 2.56, so their edges may be other states than the real ones, or have other shapes.", "The magnetic cell is twice as large as the crystal's primitive cell. That folds the bands, so the next band can be the same one, brought from another wavevector.", "The remaining notes are on the crystal's structure and ground state.", "The crystal's relaxation moved far from the starting structure.", "The crystal lies 6 meV per atom above another structure of this formula, one built by analogy with a form of PaOBr₃, in space group C2/m.", "The ground state's band edges weren't searched for again with spin–orbit coupling, so its gap with that may be too wide."], "on_the_method": {"known_error": "We have no test on magnets or on bands as narrow as its electrons' and holes', whose masses depend strongly on the functional, and whose real carriers often hop as small polarons."}}, "run_times": {"this_property": ["r²SCAN+rVV10 single point with band energies, 7 runs (40 atoms, 45 k-points, spin-polarised): from 57 s (bands at 4 k-points) to 10 min (bands at 160 k-points) on 16 vCPUs, summing to 39 min.", "BoltzTraP2, band interpolation and Boltzmann transport (40 atoms, 56 bands, 45 irreducible k-points): 5 s on 4 vCPUs (Intel Xeon).", "Together these used 10 vCPU-hours."]}}